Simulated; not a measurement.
{"fragment": "MoO2(acac)2", "formula": "MoC10H14O6", "covered_by": "H*, 13 in the cell, or 7.8 a nm²", "abbreviations": {"acac": "acetylacetonate, C5H7O2"}, "face": "Mo(321)", "about": "Part of a network of reactions for the thermal atomic layer deposition of Mo on itself. The slab was cut from the crystal at rev-vdW-DF2's lattice (a = 3.149 Å), and is 8.2 Å thick, with its lowest 45% of atoms held. It has narrow (110) terraces, between close-packed steps. In rev-vdW-DF2's tests of this slab with Cl, CO and an adatom, a finer k-mesh than the energies' moved an energy of adsorption by up to 0.02 eV (0.9%), a wider cell (where the site was the same) by 0.010 eV (0.5%), and more held layers by 0.007 eV (0.4%), where the percentages are of those energies' mean size.", "method": "Plane-wave PAW DFT in our DFT code. rev-vdW-DF2 made the structures and vibrations, from starts that learned potentials proposed, and r²SCAN+rVV10, optB88-vdW and RPBE are single points on those structures. optB88-vdW is close kin to rev-vdW-DF2, so their agreement shows little. RPBE has no dispersion, so it binds large fragments too weakly, to the slab and to each other. A star marks what is adsorbed. Energies are electronic, with no zero-point energy unless they say so. PET-MAD ran with D3 dispersion. The slab is Mo99, with its lowest 45 atoms held, in a cell of 1.67 nm² by 27.5 Å, with a dipole correction. Its k-mesh is 2×2 shifted for structures and 2×2 shifted for energies, which are extrapolated from a Gaussian smearing of 0.2 eV. Each energy had a search for lower electronic states. rev-vdW-DF2's also tested for a magnet, and the other methods have spin only where it found one. In a bond or a structure the slab's atoms are marked (s) and the layer's (l), and z is from the slab's highest atom under the layer alone. Atoms count as bonded within 1.22 times the sum of their covalent radii plus 0.1 Å, and hollows of different stacking aren't told apart. Wavenumbers are with the slab held still, so by the reduced mass the stretch of a bond to one of its atoms is too low, by up to about half where that atom is much the lighter. The layer is held still too, so the stretch of a heavy atom's bond to one of its light atoms can be several times too low. The layer's copies are spectators, and whatever the equation names is added to them. Every structure has that same count, which stay whole on the slab but are arranged anew, and its energy is taken against the layer alone, as its own search arranged it, which needn't be the lowest way. What is added can squeeze the spectators into the rest of a small cell, which can cost more than on a wide face at this coverage. Only a metal atom that is added, bare or in a complex, may bond to spectators, and not if one of its ligands is their like. Any other bond to one counts as another species, and so as another step. Whether such a layer would form, or last at a process's temperature, isn't tested here.", "the_layer_alone_in_rev-vdW-DF2": {"copies_by_their_bonds": {"H to 2 Mo": 9, "H to 3 Mo": 4}}, "known_errors": ["Against 9 binding energies of H, O and small molecules on Ru, Rh and Ir, derived from measurements, the mean absolute error was 0.33 eV (29% of the mean size) in rev-vdW-DF2, 0.49 (43%) in r²SCAN+rVV10, 0.33 (29%) in optB88-vdW and 0.29 (25%) in RPBE. In rev-vdW-DF2, all of them were too strong. RPBE's error is mostly that of NH₃ and two alkanes, which it binds too weakly or not at all. In rev-vdW-DF2, 7 differences between them of over 0.2 eV (0.61 on average) were 25% off, and 100% had the right sign. So rev-vdW-DF2 missed our pass mark (0.2 eV and 25%, with differences under 50% off and 85% right in sign). Trends between faces are barely tested. No measured case had a halogen, a precursor or a large ligand, or was on Mo or a compound.", "In all 26 whole reactions that were checked against tabulated enthalpies (of metal halides, carbonyls and RuO₄), all four methods put the way from the gaseous precursor to the film too far uphill, by a mean 1.6 to 1.9 eV a molecule (47% to 57% of the mean size). Their spread doesn't show this error, and how it's shared among the steps is unknown.", "That check is of clean faces. Among spectators only two values were checked, water's binding among O on Ru and CO's barrier to burning among O on Rh (with 0.44 of a layer, against the measured 0.5), and the mean absolute error was 0.18 eV (20% of the mean size) in rev-vdW-DF2, 0.33 (37%) in r²SCAN+rVV10, 0.18 (21%) in optB88-vdW and 0.27 (30%) in RPBE. These are too few for a pass.", "A lower arrangement may exist. A fragment that is no step's reactant has seldom had such a start.", "Of 161 random states and tops on covered faces, a search twice as long from another seed found one lower by over 0.1 eV for 29 (18%), by 1.12 eV at most, and only a higher one for 25. It found one for 1 of the 2 that had none.", "In 14 random cases with no spin in the narrower cells, VASP's r²SCAN+rVV10 gave the saddles' heights over their two ends within 0.008 eV of this program's on average (1.0% of their mean size), and 0.04 eV at worst."], "search": "The learned potential PET-MAD relaxed 56 starts, and then 32 changes to the lowest. The starts brought the free molecule down onto the layer or into a hole in it, or took its poses from the clean face, so a lower form may lie behind a barrier. One more had DFT's state on the clean face, held while the spectators settled. Another learned potential relaxed the lowest again. DFT relaxed 5 of the proposed structures.", "reaction": "MoO2(acac)2(g) → MoO2(acac)2*", "its_energy_eV": {"covered": {"rev-vdW-DF2": -6.39, "r²SCAN+rVV10": -7.16, "optB88-vdW": -6.07, "RPBE": -2.39, "range": "4.77 eV, 87% of their mean size (1.09 eV without RPBE)", "signs": "agree"}, "clean": {"rev-vdW-DF2": -7.17, "r²SCAN+rVV10": -8.0, "optB88-vdW": -6.97, "RPBE": -3.54}}, "rise_from_the_clean_face_eV": {"rev-vdW-DF2": 0.78, "r²SCAN+rVV10": 0.85, "optB88-vdW": 0.9, "RPBE": 1.15, "range": "0.37 eV, 40% of their mean size (0.12 eV without RPBE)", "signs": "agree"}, "entrance": "PET-MAD pressed the molecule through the layer onto the slab and lifted it off in several ways, and DFT relaxed only the highest point of the lowest one or two, with the height of its centre held and springs that keep its bonds from stretching far, which can raise it. A point whose layer then moved by over 0.8 Å is passed over, so the easiest way in may be lower. It lay 2.8 Å from the slab, and at -0.93 eV against the free molecule in rev-vdW-DF2. So no clear barrier over the gas was seen, but the potential may hide one further in. In rev-vdW-DF2 it takes 0.8 eV/Å to hold it there, so it's on a steep slope, and the top lies elsewhere.", "in_rev-vdW-DF2": {"bonded": "Mo to 6 Mo; O to 2 Mo (×3); C to 1 Mo; C to 3 Mo; H to 1 Mo; C to 2 Mo; O to 3 Mo", "bonded_on_the_clean_face": "Mo to 6 Mo; O to 2 Mo (×3); C to 1 Mo; C to 3 Mo; H to 1 Mo; C to 2 Mo; O to 3 Mo", "bonds_to_the_slab_Å": {"Mo1–Mo(s)": [2.67, 2.73, 2.75, 3.02, 3.03, 3.17], "O15–Mo(s)": [2.07, 2.24], "C20–Mo(s)": [2.33], "C22–Mo(s)": [2.38, 2.42, 2.6], "H23–Mo(s)": [2.02], "C24–Mo(s)": [2.23, 2.69], "O29–Mo(s)": [2.1, 2.12], "O30–Mo(s)": [1.99, 2.0], "O31–Mo(s)": [2.03, 2.17, 2.17]}, "own_bonds_Å": {"C2–C6": 1.5, "Mo1–O7": 2.14, "C6–O7": 1.27, "C6–C8": 1.42, "C8–C10": 1.38, "C10–C11": 1.49, "C10–O15": 1.32, "C16–C20": 1.52, "Mo1–O21": 1.99, "C20–O21": 1.35, "C20–C22": 1.5, "C22–H23": 1.15, "C22–C24": 1.54, "C24–C25": 1.53, "C24–O29": 1.4, "Mo1–O30": 2.11, "Mo1–O31": 2.12}, "bader_charge_e": -3.15, "bader_charges_e": {"Mo1": 1.24, "C2": 0.01, "C6": 0.83, "O7": -1.13, "C8": -0.01, "C10": 0.64, "C11": 0.01, "O15": -1.17, "C16": 0.02, "C20": 0.43, "O21": -1.06, "C22": -0.38, "C24": 0.28, "C25": 0.02, "O29": -1.04, "O30": -1.01, "O31": -1.1}, "work_function_eV": {"the_layer_alone": 5.14, "with_it": 4.06}, "wavenumbers_cm-1": "45 64 70 101 114 123 128 133 140 144 154 170 176 187 193 197 218 236 243 261 264 282 298 313 331 352 359 366 390 417 444 457 466 485 505 516 537 538 560 600 608 636 640 740 793 802 922 924 927 957 980 994 997 1003 1007 1011 1026 1076 1110 1140 1166 1203 1229 1276 1330 1336 1336 1341 1345 1403 1405 1408 1416 1417 1420 1424 1427 1469 1557 2452 2877 2889 2921 2937 2941 2967 2973 3006 3017 3022 3049 3051 3109", "to_the_nearest_spectators_Å": ["H19–H(l) 2.15", "H26–H(l) 2.20", "H17–H(l) 2.45"], "structure_Å": "Mo1 0.00 0.00 0.84; C2 0.31 0.06 4.88; H3 0.14 1.14 5.01; H4 -0.67 -0.38 4.60; H5 0.66 -0.38 5.81; C6 1.23 -0.16 3.72; O7 1.01 0.50 2.66; C8 2.32 -1.08 3.86; H9 2.45 -1.56 4.83; C10 3.29 -1.32 2.91; C11 4.51 -2.13 3.20; H12 5.41 -1.50 3.04; H13 4.52 -2.52 4.22; H14 4.59 -2.96 2.48; O15 3.19 -0.83 1.68; C16 -3.39 0.70 2.59; H17 -2.81 1.60 2.85; H18 -3.52 0.10 3.51; H19 -4.39 1.01 2.25; C20 -2.63 -0.14 1.58; O21 -1.44 -0.52 2.10; C22 -3.39 -1.18 0.81; H23 -4.48 -0.96 1.10; C24 -3.23 -2.66 1.19; C25 -4.23 -3.03 2.28; H26 -5.27 -2.88 1.95; H27 -4.11 -4.09 2.57; H28 -4.04 -2.41 3.18; O29 -1.98 -3.21 1.50; O30 0.54 -1.96 1.40; O31 1.27 1.57 0.22; Mo(s) 1.84 0.40 -1.51; Mo(s) -0.58 -0.98 -1.57; Mo(s) -2.58 0.59 -0.63; Mo(s) -0.37 2.11 -0.84; Mo(s) -0.46 -3.04 0.06; Mo(s) 1.98 -1.73 0.02; Mo(s) 4.39 -0.41 0.04; Mo(s) -2.95 -2.36 -1.46; Mo(s) -5.03 -0.62 -0.81; Mo(s) -2.77 -4.49 -0.01; Mo(s) 2.08 3.34 -0.75; H(l) -6.01 2.01 1.25; H(l) -5.66 -2.41 -0.16; H(l) -3.58 3.29 1.25"}, "doubts": ["Some of these results are doubtful; see the notes after them."], "notes_on_the_results": {"doubts": ["In rev-vdW-DF2 1 of 5 starts of MoO2(acac)2* on the clean face didn't stay as they were. The lowest of those became MoO(acac)2* + O*, 1.25 eV above the given state, which may be short-lived."]}, "run_times": ["a search for a fragment's layers with the learned potential PET-MAD (139 atoms): 1,909 s on 16 vCPUs (AMD EPYC).", "anneals by molecular dynamics, and relaxations with a learned potential, and not DFT (112 atoms): 108 s on one shared H100.", "relaxations with a learned potential, and not DFT, 2 runs (112 to 143 atoms): 1 to 2 s each on one shared H100.", "rev-vdW-DF2 relaxation of a slab in our DFT code, 9 runs (112 to 143 atoms): 96 to 3,178 s each on 16 vCPUs (AMD EPYC, Intel Xeon).", "rev-vdW-DF2 single point on a slab in our DFT code, with a search for lower electronic states, 7 runs (112 to 143 atoms): 76 to 1,420 s each on 16 vCPUs (AMD EPYC, Intel Xeon).", "a search for a fragment's poses with the learned potential PET-MAD (130 atoms): 2,681 s on 16 vCPUs (Intel Xeon).", "a search for a fragment's poses among spectators with the learned potential PET-MAD (143 atoms): 3,195 s on 16 vCPUs (Intel Xeon).", "a search for spectators' places around a held fragment with the learned potential PET-MAD (143 atoms): 283 s on 16 vCPUs (Intel Xeon).", "r²SCAN+rVV10 single point on a slab in our DFT code, with a search for lower electronic states, 4 runs (112 to 143 atoms): 390 to 1,016 s each on 16 vCPUs (AMD EPYC, Intel Xeon).", "optB88-vdW single point on a slab in our DFT code, with a search for lower electronic states, 4 runs (112 to 143 atoms): 76 to 102 s each on 16 vCPUs (AMD EPYC, Intel Xeon).", "RPBE single point on a slab in our DFT code, with a search for lower electronic states, 4 runs (112 to 143 atoms): 54 to 99 s each on 16 vCPUs (AMD EPYC, Intel Xeon).", "rev-vdW-DF2 force constants of an adsorbate by finite differences in our DFT code, 6 runs (143 atoms): 1,551 to 2,460 s each on 16 vCPUs (AMD EPYC, Intel Xeon).", "rev-vdW-DF2 relaxation with a molecule's height held in our DFT code, with the learned potential PET-MAD choosing the steps, 2 runs (143 atoms): 927 to 1,223 s each on 16 vCPUs (AMD EPYC, Intel Xeon)."]}